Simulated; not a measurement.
{"formula": "Sn2IF3", "space_group": "Cmcm", "property": "electric field gradients and quadrupole couplings", "method": {"name": "r²SCAN", "program": "dft", "known_error": "In our tests on 74 crystals, 83 quadrupole couplings of various elements lay typically 10% from the measured ones, and within 25% four times in five, though small ones can be far off."}, "notes": ["The gradients are for atoms at rest. Vzz is the tensor's principal value of largest size. A coupling is the size of eQVzz/h, for the isotope's tabulated quadrupole moment Q (Stone, IAEA, INDC(NDS)-0833, 2021). A site's number counts its element's sites in the structure's order.", "Spin–orbit coupling is left out, which can move the gradients at and beside Sn and I. In our tests it moved some heavy elements' by next to nothing, and Bi's in Bi₂Se₃ by over half.", "The remaining notes are on the crystal's structure and ground state.", "The gap of a halide in r²SCAN is typically 25 to 35% too narrow, by our tests.", "With spin–orbit coupling a gap in r²SCAN is usually too narrow, so it needn't be nearer the real one than the gap without."], "caution": "Some of these results are doubtful; see the notes after them.", "values": {"sites": {"Sn": {"Vzz_1e21_V_per_m2": -14.8, "asymmetry": 0.25}, "I": {"Vzz_1e21_V_per_m2": -2.87, "asymmetry": 0.92, "Vzz_axis": "along b", "isotope": "127I", "quadrupole_coupling_size_MHz": 47.8, "highest_NQR_line_MHz": 12.8}, "F1": {"Vzz_1e21_V_per_m2": 9.66, "asymmetry": 0.57}, "F2": {"Vzz_1e21_V_per_m2": -6.35, "asymmetry": 0.28}}}, "structure": {"cell": {"a": 4.311, "b": 14.168, "c": 9.055}, "sites": [["Sn", "8f", 0, 0.1416, 0.0382], ["I", "4c", 0, 0.4987, 0.25], ["F", "4c", 0, 0.2077, 0.25], ["F", "8f", 0, 0.2902, 0.5399]], "relaxed_in": "r²SCAN", "starting_structure": "a calculated one from the Materials Project"}, "ground_state": {"method": "r²SCAN", "program": "dft", "energy_above_hull_meV_per_atom": 0, "magnetic_order": "none"}, "notes_on_the_results": {"notes": ["By Löwdin's projections, I's p orbital along the axis of Vzz holds 1.81 electrons, and the two across it 1.79 each on average. These counts move charge from anions to cations, so they compare only between sites with like neighbours, and to about 0.03 electron. In our tests an imbalance of under 0.2 electron followed the gradient poorly.", "Where the asymmetry is near 1, Vzz's sign and axis say little."]}, "run_times": {"this_property": ["r²SCAN single point with electric field gradients (12 atoms, 144 k-points): 12 s on 4 vCPUs (AMD EPYC).", "r²SCAN single point (12 atoms, 144 k-points): 22 s on 4 vCPUs (AMD EPYC).", "Together these used 2.3 vCPU-minutes."]}}